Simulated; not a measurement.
{"formula": "SrMnSeO6", "space_group": "P312", "property": "lattice thermal conductivity", "of": {"temperature_K": 300}, "method": {"name": "the phonons' Boltzmann equation with three-phonon, four-phonon and isotope scattering but none by spins, and wave-like tunnelling between branches, on forces from r²SCAN+U", "program": "The DFT code, phono3py 4.13 and FourPhonon 1.3, with our own scripts for the force constants", "known_error": "In our test of r²SCAN near 300 K on 44 crystals that are bonded in three dimensions, it lay typically 13% above single crystals' measured values and 50% above polycrystals', and one in ten was off by a factor of 2. None of those was a metal or a magnet, or held hydrogen."}, "notes": ["The conductivity is a mean over directions, for the perfect lattice as it is at 0 K, whether or not that survives to this temperature.", "The force constants were fitted to the forces in 78 randomly displaced supercells, with Born charges found by perturbation theory with PBEsol+U, on the crystal as relaxed in that, with a U of 3.9 eV on Mn.", "The strongest bonds set the cubic forces' share, which says little of a loosely held atom.", "The carriers' medians are weighted by the heat that each mode carries, and that of the free path needn't be the product of the other two. These medians follow whichever modes still carry the heat, so more scattering can raise them.", "The carriers' speed along a direction is only its part that way, and the figures that name no direction are of the mean.", "Branches are counted from the lowest at each wavevector.", "The phonons' mesh has 1,089 wavevectors, and a listed mode's share of the heat is that of all its equivalent wavevectors together. The modes nearest Γ also stand for the longer waves that the mesh misses, so their shares, and those of the lowest frequencies, depend on the mesh.", "Tunnelling between branches is in the conductivity, and is left out of the shares of the heat and of the medians.", "The grains' walls are taken to scatter every phonon. The values by axis within one grain include tunnelling.", "The crystal is taken as perfectly ordered, and any mixing of its elements on one kind of site, as in a solid solution, would usually lower the conductivity, and greatly if their masses differ widely.", "The heat capacity and the diffusivity too are the vibrations' alone.", "Wavevectors q are in the reciprocal axes of the conventional cell.", "The remaining notes are on the crystal's structure and ground state.", "In our tests on oxides, the gap in r²SCAN with a U missed measured ones by 0.5 eV on average, and was about as often too wide as too narrow.", "r²SCAN+U can choose the wrong magnetic order, or give one to a crystal that really has none."], "values": {"conductivity_W_per_m_K": 11, "conductivity_by_axis_W_per_m_K": {"a": 14, "b": 14, "c": 6.5}, "isotopically_pure_conductivity_W_per_m_K": 11, "conductivity_in_100_nm_grains_W_per_m_K": 7.9, "conductivity_by_axis_within_one_100_nm_grain_W_per_m_K": {"a": 9.8, "b": 9.8, "c": 4.2}, "frequency_below_which_heat_is_carried_in_100_nm_grains_cm-1": {"50%": 103, "90%": 353}, "percent_of_heat_by_the_lowest_three_branches_in_100_nm_grains": 61, "lattice_thermal_diffusivity_mm2_per_s": 4.8, "isochoric_heat_capacity_MJ_per_m3_K": 2.35, "heat_carriers": {"median_free_path_nm": 30, "median_speed_km_per_s": 3.1, "median_lifetime_ps": 11, "percent_of_heat_capacity_that_carries_half_the_heat": 2.9}, "heat_carriers_along_the_best_direction": {"median_speed_km_per_s": 2.4, "median_lifetime_ps": 10, "percent_of_heat_capacity_that_carries_half_the_heat": 2.0}, "heat_carriers_along_the_worst_direction": {"median_speed_km_per_s": 2.2, "median_lifetime_ps": 14, "percent_of_heat_capacity_that_carries_half_the_heat": 0.68}, "frequency_below_which_heat_is_carried_cm-1": {"50%": 88, "90%": 307}, "percent_of_heat_by_frequency_cm-1": {"0 to 50": 13, "50 to 100": 47, "100 to 150": 16, "150 to 200": 6, "200 to 250": 4, "250 to 300": 3, "300 to 350": 3, "350 to 400": 5, "over 400": 3}, "percent_of_heat_by_branch": {"1": 19, "2": 23, "3": 28, "4": 4, "5": 2, "6": 5, "7 to 27": 18}, "modes_that_carry_the_most_heat": [{"branch": 3, "at": "q = (1/11, 0, 0)", "equivalent_wavevectors": 6, "frequency_cm-1": 53, "speed_km_per_s": 7.2, "lifetime_ps": 47, "percent_of_heat": 7.7}, {"branch": 3, "at": "q = (1/11, 0, 1/9)", "equivalent_wavevectors": 12, "frequency_cm-1": 62, "speed_km_per_s": 6.6, "lifetime_ps": 15, "percent_of_heat": 3.6}, {"branch": 2, "at": "q = (1/11, 0, 1/9)", "equivalent_wavevectors": 12, "frequency_cm-1": 35, "speed_km_per_s": 3.5, "lifetime_ps": 37, "percent_of_heat": 2.6}, {"branch": 3, "at": "q = (0, 0, 1/9)", "equivalent_wavevectors": 2, "frequency_cm-1": 38, "speed_km_per_s": 5.4, "lifetime_ps": 66, "percent_of_heat": 2.2}, {"branch": 1, "at": "q = (1/11, 0, 1/9)", "equivalent_wavevectors": 12, "frequency_cm-1": 34, "speed_km_per_s": 4.0, "lifetime_ps": 20, "percent_of_heat": 1.8}, {"branch": 3, "at": "q = (1/11, 1/11, 0)", "equivalent_wavevectors": 6, "frequency_cm-1": 88, "speed_km_per_s": 6.2, "lifetime_ps": 18, "percent_of_heat": 1.7}, {"branch": 2, "at": "q = (1/11, 1/11, 0)", "equivalent_wavevectors": 6, "frequency_cm-1": 49, "speed_km_per_s": 4.0, "lifetime_ps": 33, "percent_of_heat": 1.3}, {"branch": 2, "at": "q = (1/11, 0, 0)", "equivalent_wavevectors": 6, "frequency_cm-1": 31, "speed_km_per_s": 4.2, "lifetime_ps": 20, "percent_of_heat": 1.1}], "heat_capacity_weighted_anharmonic_linewidth_percent_of_frequency": 0.82, "cubic_forces_at_classical_thermal_displacements_percent_of_harmonic": 12, "four_phonon_percent_of_heat_carrying_phonons_scattering": 4, "tunnelling_percent_of_conductivity": 2}, "structure": {"cell": {"a": 4.91, "c": 5.411}, "sites": [["Sr", "1a", 0, 0, 0], ["Mn", "1d", "1/3", "2/3", 0.5], ["Se", "1f", "2/3", "1/3", 0.5], ["O", "6l", 0.3873, 0.0145, 0.6902]], "relaxed_in": "r²SCAN+U (U = 1.7 eV on Mn)", "starting_structure": "a calculated one, made by putting other elements into a structure from the Materials Project or the Crystallography Open Database and relaxing it with the learned potential PET-OMat"}, "ground_state": {"method": "r²SCAN+U", "program": "dft", "energy_above_hull_meV_per_atom": 81, "magnetic_order": "antiferromagnetic"}, "notes_on_the_results": {"notes": ["The forces are those of the antiferromagnetic state that was calculated, at 0 K. Its spins then have less symmetry than the crystal, so the fit averages the force constants over their domains, and misses the harmonic forces by 0.9%. Heat that the spins carry is left out, and so is their scattering of phonons. That scattering would lower the lattice's part, above all where the spins are disordered. In our test at 300 K, MnF₂, MnO and MnTe, and NiO and Fe₂O₃ with a U, came out at 0.7 to 1.4 times their measured conductivities, but Cr₂O₃ at 3.4 times.", "The conductivity would be 5% higher without four-phonon scattering, and 1% lower in the relaxation-time approximation.", "Our own correction for the longest sound waves, which phono3py's mesh samples poorly, gives 9% of the conductivity.", "By the fitted force constants, the lowest optical mode at Γ is 130 cm⁻¹, moving the atoms mostly perpendicular to c, with 72% of its kinetic energy on Sr and 13% on O; and the lowest mode of the waves that double the cell, at L, is 71 cm⁻¹, moving the atoms mostly perpendicular to c, with 47% of its kinetic energy on Sr, 26% on O, 16% on Se and 11% on Mn. A mode can be low because its atoms are heavy, so these shares needn't show which atom is held most loosely.", "A separate calculation of its harmonic spectrum, by frozen waves, found no imaginary mode at its own wavevectors."]}, "run_times": {"this_property": ["Drawing of randomly displaced supercells: 2 s on 4 vCPUs (AMD EPYC).", "r²SCAN+U single point, 82 runs (spin-polarised): from 12 s (54 atoms, 6 k-points) to 43 s (90 atoms, 2×2×2 k-mesh) on 16 vCPUs (AMD EPYC), summing to 32 min.", "PBEsol+U single point (18 atoms, 40 k-points, spin-polarised): 24 s on 4 vCPUs (AMD EPYC).", "PBEsol+U single point (18 atoms, 168 k-points, spin-polarised): 15 s on 16 vCPUs (AMD EPYC).", "PBEsol+U relaxation (18 atoms, 40 k-points, spin-polarised, 6 steps): 14 s on 16 vCPUs (AMD EPYC).", "PBEsol+U single point with band energies, 3 runs (18 atoms, 168 k-points, spin-polarised): from 16 s (bands at 10 k-points) to 29 s (bands at 95 k-points) on 16 vCPUs (AMD EPYC), summing to 70 s.", "PBEsol+U DFPT permittivity and Born charges with their ground state (18 atoms, 72 k-points, further k-points of its own for the field's response, spin-polarised): 41 s on 16 vCPUs (AMD EPYC).", "phono3py and FourPhonon, phonon Boltzmann transport with three-phonon scattering and randomly sampled four-phonon processes, after a fit of force constants to given forces (9 atoms, 1,089 three-phonon q-points): 3.5 min on 16 vCPUs (Intel Xeon).", "Together these used 10 vCPU-hours."]}}